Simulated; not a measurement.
{"material": "Ge/In₀.₁₈₇₅Ga₀.₈₁₂₅As₀.₆₈₇₅P₀.₃₁₂₅ on Ge(110)", "family": "junctions between semiconductors of different families", "design": {"substrate": "Ge", "face": "110", "first": "Ge", "second": "In0.1875Ga0.8125As0.6875P0.3125"}, "junction": "Ge/In₀.₁₈₇₅Ga₀.₈₁₂₅As₀.₆₈₇₅P₀.₃₁₂₅ on Ge(110)", "substrate": "Ge", "face": "110", "method": "VASP. Each layer is strained to the substrate's lattice and relaxed in r²SCAN+rVV10. Its band edges are HSE06's, plus the shift that spin–orbit coupling gives the valence edge in r²SCAN. A superlattice of the two, relaxed in r²SCAN, lines them up. An alloy's conduction edge is the centre of its lowest unfolded valley. Its valence edge comes from the centre of its cell's three top levels, split again by the standard three-band formula, with its parents' calculated splitting under this strain and the cell's own strength of spin–orbit coupling.", "check_against_measurements": {"summary": "Against 14 measured junctions between families, the barrier for holes missed by 0.38 eV on average and by up to 0.75. Ten have germanium or its tin alloy as one side, six of them from one laboratory, and all ten steps came out too large in size. Only two join a III–V to a II–VI, and both came out about 0.2 eV too small. The other two, with silicon and copper chloride, came out 0.6 eV too small, and silicon-rich layers were left out of these rules after that was seen. Ten were measured on (001), where the offset depends on the interface's make-up, and all were calculated on (110). Barriers for electrons missed by 0.34 on average, their changes were no better than predicting none, and the gaps weren't scored.", "properties": {"barrier for holes": {"bar": "missed, with values 0.38 eV off on average against a bar of 0.34, though its error in a change is 0.17 where predicting no change has 0.49", "least_change_taken_as_resolved": "0.65 eV"}}, "failed": {"barrier for electrons": "an error in a change of 0.34 eV, against a bar of 0.17 and 0.33 for predicting no change"}}, "limits": "The atoms are at rest and the interfaces abrupt. Each layer is taken as coherent and uniform, whether or not it could be grown so. This method's gaps are mostly too small, by up to about 0.3 eV in cubic III–V compounds, 0.5 in cubic II–VI ones and 0.9 in ZnO, so it can close a narrow gap that is really open. Real interfaces between families mix and dope each other, which is left out. Against the centre of the top levels in cells of 256 atoms, in r²SCAN without spin–orbit coupling, an alloy's valence edge was mostly within 0.04 eV, but up to 0.12 too low in alloys of very unlike anions, whose highest, partly localised level lay up to 0.18 above it. The small cell also mixes the valleys, so the conduction edge can lie 0.3 eV above the cell's lowest level, and is then uncertain by about 0.1.", "definition": "A barrier is the step in energy that a carrier meets in passing from the first layer into the second, as the mean of the superlattice's two interfaces. For electrons it is the second layer's conduction edge less the first's, and for holes the first layer's valence edge less the second's.", "barriers_eV": {"HSE06": {"electrons": 0.01, "holes": 0.649}, "HSE06 with spin–orbit coupling": {"electrons": 0.01, "holes": 0.659}}, "alignment_as_calculated": "of type I, with both carriers in the first layer, though its smaller barrier is near enough to zero for the method's error to change the type", "first_layer": {"material": "Ge", "cell": "four atoms", "unstrained_a_by_Vegards_law_A": 5.65, "mean_strain_in_plane_percent": 0.0, "strain_along_growth_axis_percent": -0.0, "mean_tensile_stress_in_plane_GPa": -0.1, "mean_bond_lengths_A": {"Ge–Ge": 2.447}, "band_gap_eV": {"HSE06": 0.812, "HSE06 with spin–orbit coupling": 0.716}, "HSE06_valleys_above_conduction_edge_eV": {"L": [-0.0, -0.0, 0.0, 0.0], "Γ": [0.09], "Δ": [0.24, 0.24, 0.24], "X": [0.44, 0.44, 0.44]}, "r2SCAN_splitting_of_top_two_valence_bands_eV": 0.0, "structure_before_relaxing": {"cell_A": [[3.995, 0.0, 0.0], [0.0, 5.65, 0.0], [0.0, 0.0, 3.995]], "symbols": ["Ge", "Ge", "Ge", "Ge"], "positions_A": [[0.0, 0.0, 0.999], [0.0, 1.412, 2.996], [1.998, 2.825, 2.996], [1.998, 4.238, 0.999]]}, "structure_after_relaxing": {"cell_A": [[3.995, 0.0, 0.0], [0.0, 5.65, 0.0], [0.0, 0.0, 3.995]], "symbols": ["Ge", "Ge", "Ge", "Ge"], "positions_A": [[0.0, 0.0, 0.999], [0.0, 1.412, 2.996], [1.998, 2.825, 2.996], [1.998, 4.238, 0.999]]}}, "second_layer": {"material": "In0.1875Ga0.8125As0.6875P0.3125", "cell": "one special quasirandom structure of 32 atoms", "unstrained_a_by_Vegards_law_A": 5.666, "mean_strain_in_plane_percent": -0.28, "strain_along_growth_axis_percent": 0.2, "mean_tensile_stress_in_plane_GPa": -0.4, "mean_bond_lengths_A": {"Ga–As": 2.446, "Ga–P": 2.383, "In–As": 2.584, "In–P": 2.522}, "band_gap_eV": {"HSE06": 1.471, "HSE06 with spin–orbit coupling": 1.386}, "HSE06_valleys_above_conduction_edge_eV": {"Γ": [0.0], "L": [0.39, 0.39, 0.36, 0.35], "Δ": [0.61, 0.61, 0.52], "X": [0.6, 0.6, 0.52]}, "splitting_of_top_two_valence_bands_from_its_parents_under_this_strain_eV": 0.022, "small_cells_own_highest_level_above_the_valence_edge_eV": 0.015, "structure_before_relaxing": {"cell_A": [[7.99, 0.0, 0.0], [0.0, 11.3, 0.0], [0.0, 0.0, 8.027]], "symbols": ["In", "As", "Ga", "As", "Ga", "P", "Ga", "As", "In", "As", "In", "P", "Ga", "As", "Ga", "P", "Ga", "As", "Ga", "As", "Ga", "As", "Ga", "As", "Ga", "As", "Ga", "As", "Ga", "P", "Ga", "P"], "positions_A": [[0.0, 0.0, 1.003], [0.0, 1.412, 3.01], [1.998, 2.825, 3.01], [1.998, 4.238, 1.003], [0.0, 0.0, 5.017], [0.0, 1.412, 7.023], [1.998, 2.825, 7.023], [1.998, 4.238, 5.017], [0.0, 5.65, 1.003], [0.0, 7.062, 3.01], [1.998, 8.475, 3.01], [1.998, 9.888, 1.003], [0.0, 5.65, 5.017], [0.0, 7.062, 7.023], [1.998, 8.475, 7.023], [1.998, 9.888, 5.017], [3.995, 0.0, 1.003], [3.995, 1.412, 3.01], [5.993, 2.825, 3.01], [5.993, 4.238, 1.003], [3.995, 0.0, 5.017], [3.995, 1.412, 7.023], [5.993, 2.825, 7.023], [5.993, 4.238, 5.017], [3.995, 5.65, 1.003], [3.995, 7.062, 3.01], [5.993, 8.475, 3.01], [5.993, 9.888, 1.003], [3.995, 5.65, 5.017], [3.995, 7.062, 7.023], [5.993, 8.475, 7.023], [5.993, 9.888, 5.017]]}, "structure_after_relaxing": {"cell_A": [[7.99, 0.0, 0.0], [0.0, 11.3, 0.0], [0.0, 0.0, 8.029]], "symbols": ["In", "As", "Ga", "As", "Ga", "P", "Ga", "As", "In", "As", "In", "P", "Ga", "As", "Ga", "P", "Ga", "As", "Ga", "As", "Ga", "As", "Ga", "As", "Ga", "As", "Ga", "As", "Ga", "P", "Ga", "P"], "positions_A": [[0.025, 0.014, 0.943], [0.004, 1.453, 3.111], [2.035, 2.823, 3.048], [2.085, 4.154, 0.987], [-0.016, -0.012, 5.087], [-0.005, 1.478, 6.925], [1.984, 2.782, 6.984], [2.01, 4.26, 5.033], [-0.015, 5.657, 0.986], [-0.085, 7.101, 3.114], [2.029, 8.565, 3.041], [2.096, 9.883, 0.889], [-0.008, 5.649, 5.043], [0.013, 7.184, 6.93], [2.078, 8.52, 6.987], [2.006, 9.99, 5.128], [3.978, -0.022, 0.978], [3.985, 1.345, 3.028], [5.951, 2.809, 3.045], [5.904, 4.128, 0.979], [4.003, -0.046, 5.041], [4.005, 1.382, 7.005], [6.01, 2.772, 6.991], [5.978, 4.238, 5.046], [4.011, 5.665, 0.925], [4.072, 6.979, 3.021], [5.953, 8.518, 3.096], [5.908, 9.798, 0.998], [4.001, 5.669, 5.084], [3.991, 7.075, 6.999], [5.922, 8.479, 6.952], [5.973, 9.912, 5.039]]}}, "superlattice_before_relaxing": {"cell_A": [[7.99, 0.0, 0.0], [0.0, 11.3, 0.0], [0.0, 0.0, 32.039]], "symbols": ["Ge", "Ge", "Ge", "Ge", "Ge", "Ge", "Ge", "Ge", "Ge", "Ge", "Ge", "Ge", "Ge", "Ge", "Ge", "Ge", "Ge", "Ge", "Ge", "Ge", "Ge", "Ge", "Ge", "Ge", "Ge", "Ge", "Ge", "Ge", "Ge", "Ge", "Ge", "Ge", "Ge", "Ge", "Ge", "Ge", "Ge", "Ge", "Ge", "Ge", "Ge", "Ge", "Ge", "Ge", "Ge", "Ge", "Ge", "Ge", "Ge", "Ge", "Ge", "Ge", "Ge", "Ge", "Ge", "Ge", "Ge", "Ge", "Ge", "Ge", "Ge", "Ge", "Ge", "Ge", "In", "As", "Ga", "As", "Ga", "P", "Ga", "As", "In", "As", "In", "P", "Ga", "As", "Ga", "P", "Ga", "As", "Ga", "As", "Ga", "As", "Ga", "As", "Ga", "As", "Ga", "As", "Ga", "P", "Ga", "P", "In", "As", "Ga", "As", "Ga", "P", "Ga", "As", "In", "As", "In", "P", "Ga", "As", "Ga", "P", "Ga", "As", "Ga", "As", "Ga", "As", "Ga", "As", "Ga", "As", "Ga", "As", "Ga", "P", "Ga", "P"], "positions_A": [[7.99, 0.0, 0.999], [7.99, 1.412, 2.996], [1.998, 2.825, 2.996], [1.998, 4.238, 0.999], [7.99, 0.0, 4.994], [7.99, 1.412, 6.992], [1.998, 2.825, 6.992], [1.998, 4.238, 4.994], [7.99, 0.0, 8.989], [7.99, 1.412, 10.987], [1.998, 2.825, 10.987], [1.998, 4.238, 8.989], [7.99, 0.0, 12.984], [7.99, 1.412, 14.982], [1.998, 2.825, 14.982], [1.998, 4.238, 12.984], [7.99, 5.65, 0.999], [7.99, 7.062, 2.996], [1.998, 8.475, 2.996], [1.998, 9.888, 0.999], [7.99, 5.65, 4.994], [7.99, 7.062, 6.992], [1.998, 8.475, 6.992], [1.998, 9.888, 4.994], [7.99, 5.65, 8.989], [7.99, 7.062, 10.987], [1.998, 8.475, 10.987], [1.998, 9.888, 8.989], [7.99, 5.65, 12.984], [7.99, 7.062, 14.982], [1.998, 8.475, 14.982], [1.998, 9.888, 12.984], [3.995, 0.0, 0.999], [3.995, 1.412, 2.996], [5.993, 2.825, 2.996], [5.993, 4.238, 0.999], [3.995, 0.0, 4.994], [3.995, 1.412, 6.992], [5.993, 2.825, 6.992], [5.993, 4.238, 4.994], [3.995, 0.0, 8.989], [3.995, 1.412, 10.987], [5.993, 2.825, 10.987], [5.993, 4.238, 8.989], [3.995, 0.0, 12.984], [3.995, 1.412, 14.982], [5.993, 2.825, 14.982], [5.993, 4.238, 12.984], [3.995, 5.65, 0.999], [3.995, 7.062, 2.996], [5.993, 8.475, 2.996], [5.993, 9.888, 0.999], [3.995, 5.65, 4.994], [3.995, 7.062, 6.992], [5.993, 8.475, 6.992], [5.993, 9.888, 4.994], [3.995, 5.65, 8.989], [3.995, 7.062, 10.987], [5.993, 8.475, 10.987], [5.993, 9.888, 8.989], [3.995, 5.65, 12.984], [3.995, 7.062, 14.982], [5.993, 8.475, 14.982], [5.993, 9.888, 12.984], [0.025, 0.014, 16.923], [0.004, 1.453, 19.092], [2.035, 2.823, 19.029], [2.085, 4.154, 16.967], [7.975, 11.288, 21.068], [7.985, 1.478, 22.905], [1.984, 2.782, 22.965], [2.01, 4.26, 21.013], [7.975, 5.657, 16.966], [7.905, 7.101, 19.095], [2.029, 8.565, 19.022], [2.096, 9.883, 16.87], [7.983, 5.649, 21.024], [0.013, 7.184, 22.91], [2.078, 8.52, 22.968], [2.006, 9.99, 21.109], [3.978, 11.278, 16.958], [3.985, 1.345, 19.009], [5.951, 2.809, 19.026], [5.904, 4.128, 16.959], [4.003, 11.254, 21.022], [4.005, 1.382, 22.985], [6.01, 2.772, 22.972], [5.978, 4.238, 21.027], [4.011, 5.665, 16.906], [4.072, 6.979, 19.002], [5.953, 8.518, 19.077], [5.908, 9.798, 16.979], [4.001, 5.669, 21.064], [3.991, 7.075, 22.979], [5.922, 8.479, 22.933], [5.973, 9.912, 21.02], [0.025, 0.014, 24.952], [0.004, 1.453, 27.121], [2.035, 2.823, 27.058], [2.085, 4.154, 24.996], [7.975, 11.288, 29.097], [7.985, 1.478, 30.934], [1.984, 2.782, 30.994], [2.01, 4.26, 29.042], [7.975, 5.657, 24.995], [7.905, 7.101, 27.124], [2.029, 8.565, 27.051], [2.096, 9.883, 24.899], [7.983, 5.649, 29.053], [0.013, 7.184, 30.939], [2.078, 8.52, 30.997], [2.006, 9.99, 29.138], [3.978, 11.278, 24.987], [3.985, 1.345, 27.038], [5.951, 2.809, 27.055], [5.904, 4.128, 24.988], [4.003, 11.254, 29.051], [4.005, 1.382, 31.014], [6.01, 2.772, 31.001], [5.978, 4.238, 29.056], [4.011, 5.665, 24.935], [4.072, 6.979, 27.031], [5.953, 8.518, 27.106], [5.908, 9.798, 25.008], [4.001, 5.669, 29.093], [3.991, 7.075, 31.008], [5.922, 8.479, 30.962], [5.973, 9.912, 29.049]]}, "superlattice_after_relaxing": {"cell_A": [[7.99, 0.0, 0.0], [0.0, 11.3, 0.0], [0.0, 0.0, 32.039]], "symbols": ["Ge", "Ge", "Ge", "Ge", "Ge", "Ge", "Ge", "Ge", "Ge", "Ge", "Ge", "Ge", "Ge", "Ge", "Ge", "Ge", "Ge", "Ge", "Ge", "Ge", "Ge", "Ge", "Ge", "Ge", "Ge", "Ge", "Ge", "Ge", "Ge", "Ge", "Ge", "Ge", "Ge", "Ge", "Ge", "Ge", "Ge", "Ge", "Ge", "Ge", "Ge", "Ge", "Ge", "Ge", "Ge", "Ge", "Ge", "Ge", "Ge", "Ge", "Ge", "Ge", "Ge", "Ge", "Ge", "Ge", "Ge", "Ge", "Ge", "Ge", "Ge", "Ge", "Ge", "Ge", "In", "As", "Ga", "As", "Ga", "P", "Ga", "As", "In", "As", "In", "P", "Ga", "As", "Ga", "P", "Ga", "As", "Ga", "As", "Ga", "As", "Ga", "As", "Ga", "As", "Ga", "As", "Ga", "P", "Ga", "P", "In", "As", "Ga", "As", "Ga", "P", "Ga", "As", "In", "As", "In", "P", "Ga", "As", "Ga", "P", "Ga", "As", "Ga", "As", "Ga", "As", "Ga", "As", "Ga", "As", "Ga", "As", "Ga", "P", "Ga", "P"], "positions_A": [[7.988, 0.038, 0.965], [7.988, 1.519, 2.93], [2.001, 2.936, 2.962], [1.988, 4.277, 0.917], [7.989, 0.096, 4.931], [7.991, 1.506, 6.934], [2.001, 2.917, 6.967], [1.997, 4.329, 4.97], [7.992, 0.097, 8.931], [7.993, 1.502, 10.929], [1.997, 2.922, 10.972], [2.0, 4.332, 8.966], [7.997, 0.098, 12.926], [7.995, 1.524, 14.894], [2.038, 2.865, 14.922], [2.014, 4.352, 12.97], [7.989, 5.697, 1.01], [7.99, 7.159, 2.969], [1.994, 8.572, 2.975], [1.999, 9.913, 0.943], [7.99, 5.741, 4.959], [7.992, 7.16, 6.949], [2.0, 8.572, 6.968], [1.998, 9.981, 4.97], [7.993, 5.744, 8.939], [7.995, 7.151, 10.931], [1.997, 8.569, 10.963], [2.001, 9.986, 8.966], [8.003, 5.767, 12.937], [8.007, 7.183, 14.917], [2.044, 8.545, 14.941], [2.014, 9.992, 12.958], [3.991, 0.025, 1.023], [3.994, 1.517, 2.964], [5.986, 2.938, 2.965], [5.995, 4.285, 0.926], [3.996, 0.094, 4.955], [3.997, 1.504, 6.954], [5.993, 2.918, 6.968], [5.992, 4.329, 4.973], [4.0, 0.098, 8.954], [4.003, 1.522, 10.943], [6.003, 2.93, 10.974], [5.997, 4.333, 8.965], [3.999, 0.102, 12.924], [4.001, 1.412, 14.97], [5.963, 2.854, 14.901], [5.99, 4.365, 12.97], [3.99, 5.713, 0.92], [3.992, 7.156, 2.924], [5.993, 8.571, 2.957], [5.985, 9.918, 0.92], [3.995, 5.741, 4.934], [3.996, 7.156, 6.939], [5.994, 8.571, 6.964], [5.992, 9.978, 4.96], [3.999, 5.746, 8.946], [4.0, 7.168, 10.942], [6.003, 8.571, 10.973], [5.996, 9.983, 8.967], [3.996, 5.769, 12.943], [3.996, 7.064, 15.013], [5.965, 8.508, 14.942], [5.987, 9.992, 12.977], [0.026, -0.016, 16.95], [0.006, 1.344, 19.163], [2.032, 2.705, 19.074], [2.083, 4.099, 17.045], [7.977, 11.187, 21.13], [7.985, 1.381, 22.962], [1.981, 2.687, 22.992], [2.01, 4.166, 21.042], [7.976, 5.621, 16.958], [7.904, 7.006, 19.132], [2.029, 8.469, 19.043], [2.095, 9.839, 16.904], [7.983, 5.555, 21.061], [0.011, 7.083, 22.957], [2.075, 8.424, 22.997], [2.005, 9.89, 21.137], [3.978, 11.258, 16.936], [3.984, 1.236, 19.048], [5.955, 2.687, 19.063], [5.913, 4.065, 17.022], [4.001, 11.155, 21.064], [4.003, 1.291, 23.021], [6.012, 2.678, 22.996], [5.978, 4.143, 21.049], [4.016, 5.596, 16.987], [4.073, 6.89, 19.081], [5.953, 8.421, 19.125], [5.911, 9.763, 17.051], [4.001, 5.573, 21.124], [3.989, 6.98, 23.03], [5.921, 8.381, 22.965], [5.973, 9.818, 21.061], [0.021, -0.078, 25.014], [0.003, 1.367, 27.181], [2.035, 2.73, 27.072], [2.082, 4.062, 25.019], [7.969, 11.19, 29.15], [7.978, 1.343, 31.039], [1.937, 2.744, 31.054], [2.0, 4.154, 29.052], [7.974, 5.569, 25.055], [7.902, 7.019, 27.189], [2.031, 8.474, 27.069], [2.092, 9.791, 24.922], [7.971, 5.532, 29.097], [-0.005, 7.051, 31.013], [2.044, 8.451, 31.028], [1.997, 9.898, 29.154], [3.972, 11.183, 25.02], [3.98, 1.247, 27.073], [5.945, 2.709, 27.066], [5.904, 4.036, 25.01], [4.0, 11.165, 29.098], [3.999, 1.377, 31.028], [6.046, 2.747, 31.076], [5.978, 4.121, 29.063], [4.009, 5.567, 24.975], [4.07, 6.883, 27.066], [5.945, 8.429, 27.121], [5.904, 9.707, 25.029], [4.002, 5.562, 29.122], [3.992, 7.047, 30.987], [5.938, 8.453, 31.0], [5.974, 9.819, 29.05]]}, "run_times": ["r²SCAN+rVV10 relaxation of a strained layer in VASP, 2 runs (4 to 32 atoms): 65 to 1,179 s each on 16 vCPUs (Intel Xeon).", "r²SCAN and HSE06 levels of a strained layer in VASP, 2 runs (4 to 32 atoms): 246 to 1,766 s each on 16 vCPUs (Intel Xeon).", "r²SCAN levels of a strained layer, without and with spin–orbit coupling, in VASP, 2 runs (4 to 32 atoms): 62 to 525 s each on 16 vCPUs (Intel Xeon).", "r²SCAN relaxation of the superlattice in VASP (128 atoms): 1,998 s on 60 vCPUs (AMD EPYC)."]}